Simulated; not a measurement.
{"defect": "a vacancy of O", "place": "7.3 Å from the electrode's outer plane at interface 1, in the monoclinic HfO₂", "stack": "monoclinic HfO₂(010) between Mo(110) electrodes with 5.6 more O per nm²", "series": ["A vacancy of O (3-fold in the interior), in a stack of monoclinic HfO₂(010) between Mo(110) electrodes with 5.6 more O per nm², by its depth"], "model": "The clean cell has 255 atoms and an area of 107 Å², with sides of 10.6 and 10.2 Å. It repeats the electrode and the oxide with no vacuum, so it's a shorted capacitor with two interfaces, whose outer planes of metal are 21.5 Å apart. The electrode is 5 atomic planes of bcc Mo(110). It's strained by +2.5% and −1.0% in the plane, to fit the oxide, which has r²SCAN's lattice. The oxide has 6 O atoms beyond its formula for each interface. From interface 1 to 2, its planes of 8 cations have 14, 16, 16, 16, 16, 16, 16 and 14 O atoms before, between and after them. The learned potential PET-MAD annealed its faces from 2200 K, with springs that kept the electrode whole and the layers from mixing. r²SCAN took the lowest of 3 such stacks, tried 14 local disturbances on it (none of the last round lowered it by over 0.06 eV), and relaxed its atoms and period. It is one model, and a real interface has many structures.", "method": "Plane-wave PAW DFT, with waves that fade out about a cutoff of 510 eV and end at 561, a shifted 2×2×1 k-mesh and 0.2 eV of Gaussian smearing, extrapolated to none. The meta-GGA r²SCAN and the screened hybrid HSE06 each relaxed all the atoms, and the meta-GGA LAK is a single point on r²SCAN's structures. Each functional's last run had a search for lower electronic states, and a free spin unless a note says otherwise. A hybrid gives the oxide the widest gap of these, and is the least suited to the metal. The learned potential PET-MAD relaxed 9 starts at this site. r²SCAN relaxed 1 of the resulting forms and the unrelaxed site, and then the lowest with its ions moved as for a higher and a lower charge. HSE06 began from r²SCAN's lowest, from any near rival of another charge, from the unrelaxed site, and with those moves if a level lay near the Fermi level. Before r²SCAN's lowest form was chosen, another learned potential relaxed 64 distortions of the best so far, which gave no new form to try. The lattice is the clean stack's. Every formation energy includes r²SCAN's step to a 4×4×1 mesh, which is +0.01 eV. The oxide's band edges are its bulk's in the same functional, lined up by the potential at its inner atoms. The cell is neutral, so any charge on the defect comes from the electrodes, whose Fermi level sets it. Every value is for this cell's 9.4 × 10¹³ defects per cm², with no correction to a lone defect. Inside the oxide that density favours smaller charges, lowers a positive defect's levels and raises a negative one's. No value has vibrations or temperature.", "known_errors": "Against 10 measured barriers for electrons, in stacks with stoichiometric interfaces, HSE06 was 1.34 eV off on average (42% of their size), mostly too low. That failed our check, as it did no better between like cases than predicting no change. Against 8 measured barriers for electrons, in stacks with oxidised interfaces, HSE06 was 0.80 eV off on average (25% of their size), mostly too low. That failed our check, as it did no better between like cases than predicting no change. A defect's shift of the barrier had the measured sign in 9 of 9 cases in HSE06, as a median over sites, though 7 of those medians were under 0.1 eV. No formation energy or size of a shift was checked. Where this model's barriers differ from a real gate's, a defect inside the oxide can take another charge there, and its energy differs by about its charge times that. In r²SCAN, doubling the cell's area (at one k-point) lowered the formation energies of charged defects inside the oxide by 0.07 to 0.21 eV in HfO₂ (four cases, averaging 3.5% of their mean size) and by 0.4 to 0.5 eV in SiO₂ (three, 23%). It moved two in amorphous Al₂O₃ by −0.1 and +0.7 eV, the second of which had rebuilt the small cell's glass, and two at an interface by up to 0.06 eV. A harder search, from other random starts, agreed within 0.02 eV in 22 of 23 sampled cases, and lowered one O vacancy in a glass by 1.4 eV (23%). Both used only PET-MAD. Further starts from another learned potential lowered 5 of 50 cases by over 0.1 eV, by a median of 0.4 eV (19%) and up to 4.8, and the method says whether this case had those. No search annealed, so a lower form can still be missed, above all in a glass.", "notes": ["In HSE06 charge 0 is only 0.06 eV higher.", "In LAK charge 0 is only 0.05 eV higher.", "In r²SCAN charge 0 is only 0.09 eV higher."], "conventions": "A formation energy exchanges atoms with O₂ molecules. Edges and peaks count from the Fermi level, and the near atoms' places from the defect, with z rising through the oxide from interface 1 to 2. The barrier runs from the Fermi level to the oxide's conduction edge, and HSE06's is for its own relaxed stack. The bands' shift fades towards a far electrode because the two are shorted. A peak is one in the density of Kohn–Sham states on the oxide's atoms near the defect, between −5 and +2.8 eV, and isn't a charge transition level. An orbital of both spins that lay wholly on those atoms would count as two states. The defect's charge state counts from the clean site, and is inferred from the count of electrons, the spin and the electrode's gain of Bader electrons, where those agree. Other charge states are given if they were found within 0.7 eV in r²SCAN, or 0.35 in HSE06. The electrode's gain is a tenth to four fifths of the charge, since the oxide's polarisation offsets part of it, and its outer layer can take part. The energy of moving this site's O atom elsewhere is the vacancy's formation energy plus that of the O in its new place, in a separate cell with r²SCAN's structure, so the two don't interact. A negative scavenging energy means that the electrode's interior would take it. An O that is added at the interface often takes another's site and pushes that one along it or into the oxide, so its energy depends on this model's structure.", "the_site_in_the_clean_stack_in_r²SCAN": [{"atom": "O129", "bonds_angstrom": ["Hf 2.05", "Hf 2.05", "Hf 2.13"], "bader_charge": -1.34}], "formation_energy_eV": {"HSE06": 6.52, "LAK": 6.71, "r²SCAN": 6.77}, "inferred_charge_state": {"HSE06": "+1", "LAK": "+1", "r²SCAN": "+1"}, "other_charge_states_found_eV_higher": {"HSE06": {"0": 0.06}, "LAK": {"0": 0.05}, "r²SCAN": {"0": 0.09}}, "scavenging_energies_eV": {"between the electrode's inner atoms": {"HSE06": 6.01, "LAK": 6.05, "r²SCAN": 5.91}}, "moving_its_O_to_the_nearer_interface_eV": {"HSE06": 2.83, "LAK": 2.9, "r²SCAN": 2.87}, "electron_barrier_of_the_clean_interface_eV": {"HSE06": 1.67, "LAK": 1.47, "r²SCAN": 1.32}, "agreement_of_the_functionals": {"formation_energy": "the same sign in all, with a spread of 0.25 eV, or 4% of its mean size"}, "relaxed_structure": {"HSE06": {"bonds_angstrom": {"Hf137": {"O153": 2.03, "O151": 2.08, "O125": 2.1, "O141": 2.1, "O147": 2.2, "O121": 2.23}, "Hf113": {"O105": 2.01, "O97": 2.07, "O101": 2.09, "O116": 2.12, "O127": 2.17, "O123": 2.17}, "Hf133": {"O141": 2.04, "O117": 2.04, "O144": 2.08, "O123": 2.1, "O126": 2.21, "O149": 2.24}}, "distances_across_the_vacancy_angstrom": {"Hf137–Hf133": {"now": 3.43, "clean": 3.3}, "Hf113–Hf133": {"now": 3.57, "clean": 3.41}, "Hf137–Hf113": {"now": 4.11, "clean": 3.91}}, "largest_move_of_a_host_atom_angstrom": {"within 5 Å": 0.18, "beyond": 0.07}, "near_atoms_angstrom": {"Hf137": [0.03, -1.84, 1.08], "Hf113": [-0.96, 1.1, -1.61], "Hf133": [1.82, 1.05, 0.64], "O123": [0.51, 2.25, -0.49], "O141": [1.7, -0.71, 1.68], "O116": [-2.56, -0.02, -0.79], "O105": [-0.82, -0.7, -2.49], "O153": [-0.92, -0.69, 2.47], "O117": [2.65, -0.05, -0.87], "O149": [0.4, 1.89, 2.15], "O125": [-1.24, -2.63, -0.4], "O121": [1.4, -2.63, -0.49], "O127": [-2.14, 2.46, -0.41], "Hf139": [-0.83, 3.28, 1.05], "O101": [0.36, 1.95, -3.0], "O145": [-2.26, 1.9, 2.1], "Hf108": [-2.61, -1.71, -1.94], "O126": [3.18, 2.41, -0.44], "O151": [1.23, -3.16, 2.16], "O147": [-1.41, -3.15, 2.11], "O144": [3.05, 1.91, 2.08], "O97": [-2.29, 1.9, -2.99]}}, "r²SCAN": {"bonds_angstrom": {"Hf137": {"O153": 2.03, "O151": 2.09, "O125": 2.1, "O141": 2.11, "O147": 2.2, "O121": 2.22}, "Hf113": {"O105": 2.0, "O97": 2.07, "O101": 2.09, "O116": 2.13, "O123": 2.17, "O127": 2.17}, "Hf133": {"O117": 2.04, "O141": 2.04, "O144": 2.08, "O123": 2.11, "O126": 2.21, "O149": 2.23}}, "distances_across_the_vacancy_angstrom": {"Hf137–Hf133": {"now": 3.43, "clean": 3.31}, "Hf113–Hf133": {"now": 3.56, "clean": 3.41}, "Hf137–Hf113": {"now": 4.1, "clean": 3.91}}, "largest_move_of_a_host_atom_angstrom": {"within 5 Å": 0.17, "beyond": 0.1}}}, "other_minima_without_the_electronic_search": {"HSE06": [{"eV_higher": 0.06}, {"eV_higher": 0.46}], "r²SCAN": [{"eV_higher": 0.09}]}, "electrons": {"HSE06": {"oxide_edges_nearest_the_defect_in_the_clean_stack_eV": {"valence": -4.05, "conduction": 1.64}, "those_edges_as_the_layer_of_defects_shifts_them_eV": {"valence": -4.33, "conduction": 1.35}, "peaks_that_it_adds_in_that_gap": [{"eV": -1.34, "state": "filled", "states_on_the_near_atoms": 0.9, "mostly_on": ["Hf137", "Hf133", "Hf113"]}, {"eV": 0.78, "state": "empty", "states_on_the_near_atoms": 0.8, "mostly_on": ["Hf137", "Hf133", "Hf113"]}], "bader_electrons_gained_by_the_electrode": 0.39, "bader_charges": {"Hf137": 2.48, "Hf113": 2.64, "Hf133": 2.52}, "their_changes_from_the_clean_stack": {"Hf137": -0.29, "Hf113": -0.13, "Hf133": -0.25}, "spin_on_the_near_atoms_muB": 0.89, "shift_of_the_oxide's_bands_eV_by_distance_from_that_interface": {"4 Å": -0.18, "8 Å": -0.29, "12 Å": -0.27, "15 Å": -0.19, "17 Å": -0.09}}, "LAK": {"oxide_edges_nearest_the_defect_in_the_clean_stack_eV": {"valence": -3.37, "conduction": 1.43}, "those_edges_as_the_layer_of_defects_shifts_them_eV": {"valence": -3.63, "conduction": 1.17}, "peaks_that_it_adds_in_that_gap": [{"eV": -1.17, "state": "filled", "states_on_the_near_atoms": 0.9, "mostly_on": ["Hf137", "Hf133", "Hf113"]}, {"eV": 0.5, "state": "empty", "states_on_the_near_atoms": 0.9, "mostly_on": ["Hf137", "Hf133", "Hf113"]}], "bader_electrons_gained_by_the_electrode": 0.4, "bader_charges": {"Hf137": 2.47, "Hf113": 2.63, "Hf133": 2.53}, "their_changes_from_the_clean_stack": {"Hf137": -0.3, "Hf113": -0.14, "Hf133": -0.25}, "spin_on_the_near_atoms_muB": 0.88, "shift_of_the_oxide's_bands_eV_by_distance_from_that_interface": {"4 Å": -0.17, "8 Å": -0.27, "12 Å": -0.24, "15 Å": -0.17, "17 Å": -0.09}}, "r²SCAN": {"oxide_edges_nearest_the_defect_in_the_clean_stack_eV": {"valence": -3.3, "conduction": 1.29}, "those_edges_as_the_layer_of_defects_shifts_them_eV": {"valence": -3.55, "conduction": 1.04}, "peaks_that_it_adds_in_that_gap": [{"eV": -1.03, "state": "filled", "states_on_the_near_atoms": 0.9, "mostly_on": ["Hf137", "Hf133", "Hf113"]}, {"eV": 0.51, "state": "empty", "states_on_the_near_atoms": 0.8, "mostly_on": ["Hf137", "Hf133", "Hf113"]}], "bader_electrons_gained_by_the_electrode": 0.38, "bader_charges": {"Hf137": 2.44, "Hf113": 2.58, "Hf133": 2.48}, "their_changes_from_the_clean_stack": {"Hf137": -0.28, "Hf113": -0.14, "Hf133": -0.25}, "spin_on_the_near_atoms_muB": 0.88, "shift_of_the_oxide's_bands_eV_by_distance_from_that_interface": {"4 Å": -0.16, "8 Å": -0.25, "12 Å": -0.23, "15 Å": -0.16, "17 Å": -0.08}}}, "run_times": ["search of the defect's forms with the learned potential PET-MAD, 3 runs (254 to 256 atoms): 121 to 417 s each on 16 vCPUs (AMD EPYC, Intel Xeon).", "relaxation with r²SCAN, 16 runs (255 to 256 atoms): 154 to 708 s each on 16 vCPUs (AMD EPYC, Intel Xeon).", "single point with r²SCAN, 8 runs (254 to 256 atoms): 266 to 1,763 s each on 32 vCPUs (AMD EPYC).", "relaxation with r²SCAN, 4 runs (254 atoms): 377 to 1,133 s each on 32 vCPUs (AMD EPYC).", "relaxations with a learned potential, and not DFT, 3 runs (254 to 256 atoms): 11 to 14 s each on one shared H100.", "single point with r²SCAN (254 atoms): 92 s on one H200.", "single point with HSE06 (255 atoms): 253 s on one H100.", "relaxation with HSE06, 6 runs (254 to 255 atoms): 40 to 163 s each on one H200.", "single point with HSE06, 5 runs (254 to 256 atoms): 211 to 344 s each on one H200.", "single point with LAK, 5 runs (254 to 256 atoms): 968 to 1,671 s each on 32 vCPUs (AMD EPYC).", "survey of an interstitial's places with the learned potential PET-MAD, 2 runs (256 atoms): 97 to 114 s each on 16 vCPUs (Intel Xeon).", "single point with PBEsol, 3 runs (255 to 256 atoms): 464 to 659 s each on 32 vCPUs (AMD EPYC)."]}